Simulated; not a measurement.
{"formula": "Ti4C2AsTe", "space_group": "P-6m2", "property": "electric field gradients and quadrupole couplings", "method": {"name": "r²SCAN", "program": "dft", "known_error": "In our tests on 74 crystals, 83 quadrupole couplings of various elements lay typically 10% from the measured ones, and within 25% four times in five, though small ones can be far off."}, "notes": ["The gradients are for atoms at rest. Vzz is the tensor's principal value of largest size. A coupling is the size of eQVzz/h, for the isotope's tabulated quadrupole moment Q (Stone, IAEA, INDC(NDS)-0833, 2021). A site's number counts its element's sites in the structure's order.", "Spin–orbit coupling is left out, which can move the gradients at and beside Te. In our tests it moved some heavy elements' by next to nothing, and Bi's in Bi₂Se₃ by over half."], "caution": "Some of these results are doubtful; see the notes after them.", "structure": {"cell": {"a": 3.284, "c": 12.135}, "sites": [["Ti", "2g", 0, 0, 0.329], ["Ti", "2h", "1/3", "2/3", 0.1481], ["C", "2i", "2/3", "1/3", 0.2406], ["As", "1a", 0, 0, 0], ["Te", "1d", "1/3", "2/3", 0.5]], "relaxed_in": "r²SCAN", "starting_structure": "a calculated one from the Open Quantum Materials Database"}, "values": {"sites": {"Ti1": {"Vzz_1e21_V_per_m2": 1.83, "asymmetry": 0.0, "isotope": "49Ti", "quadrupole_coupling_size_MHz": 10.9, "highest_NQR_line_MHz": 2.34}, "Ti2": {"Vzz_1e21_V_per_m2": -0.16, "asymmetry": 0.0, "isotope": "49Ti", "quadrupole_coupling_size_MHz": 0.978, "highest_NQR_line_MHz": 0.21}, "C": {"Vzz_1e21_V_per_m2": 0.22, "asymmetry": 0.0}, "As": {"Vzz_1e21_V_per_m2": -8.45, "asymmetry": 0.0, "Vzz_axis": "along c", "isotope": "75As", "quadrupole_coupling_size_MHz": 63.6, "highest_NQR_line_MHz": 31.8}, "Te": {"Vzz_1e21_V_per_m2": 1.97, "asymmetry": 0.0}}}, "ground_state": {"method": "r²SCAN", "program": "dft", "energy_above_hull_meV_per_atom": 84, "magnetic_order": "none"}, "notes_on_the_results": {"notes": ["By Löwdin's projections, As's p orbital along the axis of Vzz holds 1.37 electrons, and the two across it 1.24 each on average. These counts move charge from anions to cations, so they compare only between sites with like neighbours, and to about 0.03 electron. In our tests an imbalance of under 0.2 electron followed the gradient poorly.", "At Ti1, Ti2, C and Te, a coarser mesh of k-points may change the gradient by up to a quarter, or by 0.04 × 10²¹ V/m² where it is small."]}, "run_times": {"this_property": ["r²SCAN single point with electric field gradients (8 atoms, 4,375 k-points): 20 s on 16 vCPUs (AMD EPYC).", "r²SCAN single point with electric field gradients (8 atoms, 2,166 k-points): 44 s on 4 vCPUs (AMD EPYC).", "r²SCAN single point (8 atoms, 900 k-points): 26 s on 4 vCPUs (AMD EPYC).", "Together these used 10 vCPU-minutes."]}}